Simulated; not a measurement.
{"formula": "Au8In2Ga", "space_group": "Immm", "property": "electric field gradients and quadrupole couplings", "method": {"name": "r²SCAN", "program": "dft", "known_error": "These runs use's own PAW data, which differ from the ground state's."}, "notes": ["The gradients are for atoms at rest. Vzz is the tensor's principal value of largest size. A coupling is the size of eQVzz/h, for the isotope's tabulated quadrupole moment Q (Stone, IAEA, INDC(NDS)-0833, 2021). A site's number counts its element's sites in the structure's order.", "Spin–orbit coupling is left out, which can move the gradients at and beside Au and In. In our tests it moved some heavy elements' by next to nothing, and Bi's in Bi₂Se₃ by over half."], "caution": "Some of these results are doubtful; see the notes after them.", "values": {"sites": {"Au1": {"Vzz_1e21_V_per_m2": 15.2, "asymmetry": 0.18, "Vzz_axis": "along b", "isotope": "197Au", "quadrupole_coupling_size_MHz": 201, "highest_NQR_line_MHz": 101}, "Au2": {"Vzz_1e21_V_per_m2": -6.2, "asymmetry": 0.04, "Vzz_axis": "along c", "isotope": "197Au", "quadrupole_coupling_size_MHz": 82.0, "highest_NQR_line_MHz": 41.0}, "Au3": {"Vzz_1e21_V_per_m2": 10.7, "asymmetry": 0.05, "Vzz_axis": "at 88° to its shortest bond (to Ga)", "isotope": "197Au", "quadrupole_coupling_size_MHz": 142, "highest_NQR_line_MHz": 71.1}, "In": {"Vzz_1e21_V_per_m2": -8.94, "asymmetry": 0.08, "isotope": "115In", "quadrupole_coupling_size_MHz": 167, "highest_NQR_line_MHz": 27.8}, "Ga": {"Vzz_1e21_V_per_m2": 8.03, "asymmetry": 0.6, "isotope": "69Ga", "quadrupole_coupling_size_MHz": 33.2, "highest_NQR_line_MHz": 17.6}}}, "structure": {"cell": {"a": 4.58, "b": 6.641, "c": 13.468}, "sites": [["Au", "4g", 0, 0.24, 0], ["Au", "4i", 0, 0, 0.1866], ["Au", "8l", 0, 0.2338, 0.3648], ["In", "4j", 0.5, 0, 0.3241], ["Ga", "2b", 0, 0.5, 0.5]], "relaxed_in": "r²SCAN", "starting_structure": "a calculated one from the Alexandria database"}, "ground_state": {"method": "r²SCAN", "program": "dft", "energy_above_hull_meV_per_atom": 23, "magnetic_order": "none"}, "notes_on_the_results": {"notes": ["At Au1, a coarser mesh of k-points changes the gradient by 7%.", "At Au2, a coarser mesh of k-points changes the gradient by 7%.", "At Au3, a coarser mesh of k-points changes the gradient by 7%.", "By Löwdin's projections in the DFT code, Au1's d orbitals hold 9.71 electrons, and dxy + dx²−y² − (dxz + dyz)/2 − dz² is −0.03, with z along the axis of Vzz; Au2's d orbitals hold 9.72 electrons, and dxy + dx²−y² − (dxz + dyz)/2 − dz² is +0.02, with z along the axis of Vzz; Au3's d orbitals hold 9.69 electrons, and dxy + dx²−y² − (dxz + dyz)/2 − dz² is −0.07, with z along the axis of Vzz. These counts move charge from anions to cations, so they compare only between sites with like neighbours, and to about 0.03 electron. A positive imbalance makes Vzz more positive, but uneven p orbitals, which aren't counted, often outweigh it.", "The gradient at Au1, Au2 and Au3 is less sure than the known error says. Those of linear gold(I) were 11 to 38% too small, and those of square-planar gold(III) up to 1.9 mm/s off, most of all where the measured one is near zero.", "At In and Ga, a coarser mesh of k-points may change the gradient by up to a quarter, or by 0.04 × 10²¹ V/m² where it is small.", "The remaining notes are on the crystal's structure and ground state.", "Started from a learned potential's guess instead, DFT relaxes the crystal into another form, with space group Immm and 19.02 Å³ per atom, which is 4 meV per atom lower."]}, "run_times": {"this_property": ["r²SCAN single point with electric field gradients (11 atoms, 960 k-points): 1.9 min on 4 vCPUs (Intel Xeon).", "r²SCAN single point with electric field gradients on a coarser k-mesh as a check (11 atoms, 432 k-points): 29 s on 4 vCPUs (Intel Xeon).", "r²SCAN single point (11 atoms, 432 k-points): 50 s on 4 vCPUs (AMD EPYC).", "Together these used 13 vCPU-minutes."]}}